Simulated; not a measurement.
{"formula": "Na2PtS2", "space_group": "Cmc2_1", "property": "elastic stiffness", "method": {"name": "r²SCAN, from the stresses under strains of about 1% with the atoms relaxed, at 0 K", "program": "dft", "known_error": "In our tests of r²SCAN on semiconductors and insulators without moments, the bulk modulus was typically 6% from the measured one (167 crystals), and the shear modulus 4%, mostly too high (57)."}, "notes": ["The constants are the independent ones, in Voigt's notation, with x along a and y in the plane of a and b.", "The first three moduli are a polycrystal's, as Hill's means of Reuss's and Voigt's bounds, and they give the sound speeds and the Debye temperature. The hydrostatic bulk modulus is a single crystal's, in the limit of zero pressure. The minimum conductivity is Cahill's estimate of what vibrations alone would carry in the same solid fully disordered, at high temperature, and isn't the crystal's.", "An elastically stable crystal can still have unstable vibrations.", "The values leave out spin–orbit coupling.", "The remaining notes are on the crystal's structure and ground state.", "The gap in r²SCAN is typically 20 to 30% too narrow, by our tests."], "caution": "Some of these results are doubtful; see the notes after them.", "structure": {"cell": {"a": 3.56, "b": 10.368, "c": 10.844}, "sites": [["Na", "4a", 0, 0.0676, 0], ["Na", "4a", 0, 0.3282, 0.2156], ["Pt", "4a", 0, 0.3647, 0.8772], ["S", "4a", 0, 0.0506, 0.2593], ["S", "4a", 0, 0.2198, 0.4955]], "relaxed_in": "r²SCAN", "starting_structure": "a calculated one from the Materials Project"}, "values": {"bulk_modulus_GPa": 45.4, "shear_modulus_GPa": 18.8, "young_modulus_GPa": 49.7, "poisson_ratio": 0.32, "elastically_stable": true, "elastic_constants_GPa": {"C11": 154, "C12": 27.3, "C13": 25.5, "C22": 57.4, "C23": 32.9, "C33": 54.4, "C44": 22.2, "C55": 10.1, "C66": 16.6}, "density_g_per_cm3": 5.06, "hydrostatic_bulk_modulus_GPa": 42.1, "bulk_modulus_bounds_GPa": [42.1, 48.6], "shear_modulus_bounds_GPa": [15.9, 21.8], "universal_anisotropy_index": 2.0, "bulk_over_shear_modulus": 2.41, "young_moduli_along_x_y_z_GPa": [139, 36.5, 34.9], "linear_compressibilities_along_x_y_z_per_TPa": [2.93, 9.61, 11.2], "longitudinal_sound_speed_km_per_s": 3.73, "transverse_sound_speed_km_per_s": 1.93, "mean_sound_speed_km_per_s": 2.16, "debye_temperature_K": 237, "minimum_lattice_thermal_conductivity_W_per_m_K": 0.57}, "ground_state": {"method": "r²SCAN", "program": "dft", "energy_above_hull_meV_per_atom": 0, "magnetic_order": "none"}, "notes_on_the_results": {"notes": ["The crystal is so anisotropic that its polycrystal's shear modulus, and what follows from that, is only a rough guide."]}, "run_times": {"this_property": ["r²SCAN relaxation in a fixed cell for the elastic constants, 6 runs (10 atoms, 96 k-points): from 11 s to 16 s (both of those: 4 steps) on 16 vCPUs (AMD EPYC), summing to 84 s.", "r²SCAN relaxation in a fixed cell for the elastic constants (10 atoms, 96 k-points, 1 step): 16 s on 4 vCPUs (AMD EPYC).", "Together these used 23 vCPU-minutes."]}}